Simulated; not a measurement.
{"formula": "TlHgIrF6", "space_group": "P-31c", "property": "electric field gradients and quadrupole couplings", "method": {"name": "r²SCAN", "program": "dft", "known_error": "These runs use's own PAW data, which differ from the ground state's."}, "notes": ["The gradients are for atoms at rest. Vzz is the tensor's principal value of largest size. A coupling is the size of eQVzz/h, for the isotope's tabulated quadrupole moment Q (Stone, IAEA, INDC(NDS)-0833, 2021).", "Spin–orbit coupling is left out, which can move the gradients at and beside Tl, Hg and Ir. In our tests it moved some heavy elements' by next to nothing, and Bi's in Bi₂Se₃ by over half.", "We haven't compared a gradient at Tl and Hg with measurement, so the known error doesn't cover it.", "The remaining notes are on the crystal's structure and ground state.", "In our tests on compounds of Rh, Ir, Pd, Pt or Au with oxygen or a halogen, the gap in r²SCAN was typically 30 to 50% narrower than HSE06's, which may itself be too wide.", "With spin–orbit coupling a gap in r²SCAN is usually too narrow, so it needn't be nearer the real one than the gap without."], "values": {"sites": {"Tl": {"Vzz_1e21_V_per_m2": -2.24, "asymmetry": 0.0}, "Hg": {"Vzz_1e21_V_per_m2": 17.9, "asymmetry": 0.0, "Vzz_axis": "along c", "isotope": "201Hg", "quadrupole_coupling_size_MHz": 168, "highest_NQR_line_MHz": 83.9}, "Ir": {"Vzz_1e21_V_per_m2": -6.19, "asymmetry": 0.0, "isotope": "191Ir", "quadrupole_coupling_size_MHz": 122, "highest_NQR_line_MHz": 61.1}, "F": {"Vzz_1e21_V_per_m2": 13.1, "asymmetry": 0.8}}}, "structure": {"cell": {"a": 6.008, "c": 10.656}, "sites": [["Tl", "2b", 0, 0, 0], ["Hg", "2c", "1/3", "2/3", 0.25], ["Ir", "2d", "2/3", "1/3", 0.25], ["F", "12i", 0.0454, 0.3875, 0.6529]], "relaxed_in": "r²SCAN", "starting_structure": "a calculated one from the Alexandria database"}, "ground_state": {"method": "r²SCAN", "program": "dft", "energy_above_hull_meV_per_atom": 44, "magnetic_order": "none"}, "notes_on_the_results": {"notes": ["The gradient at Ir is less sure than the known error says."]}, "run_times": {"this_property": ["r²SCAN single point with electric field gradients (18 atoms, 144 k-points): 62 s on 4 vCPUs (Intel Xeon)."]}}